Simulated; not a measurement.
{"formula": "Na3Sc2RhO6", "space_group": "C2/m", "property": "effective masses", "method": {"name": "r²SCAN without spin–orbit coupling or phonons, as the bare bands' conductivity masses, averaged over each edge's carriers at 300 K", "program": "The DFT code and BoltzTraP2 26.3.1"}, "notes": ["A carrier's mass is the harmonic mean over directions.", "The distance to the next band is the least at one k-point, among the states within 0.1 eV of the edge.", "Coordinates of k are in the reciprocal axes of the conventional cell.", "The remaining notes are on the crystal's structure and ground state.", "In our tests on compounds of Rh, Ir, Pd, Pt or Au with oxygen or a halogen, the gap in r²SCAN was typically 30 to 50% narrower than HSE06's, which may itself be too wide."], "caution": "Some of these results are doubtful; see the notes after them.", "values": {"electron_mass_mₑ": 4.1, "electron_masses_by_direction_mₑ": {"at 8° from [101]": 2.6, "along b": 5.7, "at 5° from [10−1]": 5.9}, "electron_density_of_states_mass_mₑ": 7.9, "effective_density_of_conduction_states_at_300_K_per_cm3": 5.6e+20, "conduction_bottom_at": "near k = (0.22, 1, 0.32)", "distance_to_the_next_conduction_band_eV": 0.01, "hole_mass_mₑ": 4.9, "hole_masses_by_direction_mₑ": {"along b": 4.6, "along a": 4.6, "normal to the ab plane": 5.7}, "hole_density_of_states_mass_mₑ": 7.5, "effective_density_of_valence_states_at_300_K_per_cm3": 5.1e+20, "valence_top_at": "zone-boundary point k = (0, 1, 0)", "distance_to_the_next_valence_band_eV": 0.04}, "structure": {"cell": {"a": 5.372, "b": 9.297, "c": 5.687, "beta": 108.25}, "sites": [["Na", "2a", 0, 0, 0], ["Na", "4g", 0, 0.3378, 0], ["Sc", "4h", 0, 0.1669, 0.5], ["Rh", "2d", 0, 0.5, 0.5], ["O", "4i", 0.237, 0, 0.7079], ["O", "8j", 0.2355, 0.3341, 0.7092]], "relaxed_in": "r²SCAN", "starting_structure": "a calculated one from the Alexandria database"}, "ground_state": {"method": "r²SCAN", "program": "dft", "energy_above_hull_meV_per_atom": 8, "magnetic_order": "none"}, "notes_on_the_results": {"on_the_method": {"known_error": "We have no test on bands as narrow as its electrons' and holes', whose masses depend strongly on the functional, and whose real carriers often hop as small polarons."}}, "run_times": {"this_property": ["r²SCAN single point with band energies, 4 runs (12 atoms, 84 k-points): from 5 s (bands at 129 k-points) to 9 s (bands at 320 k-points) on 16 vCPUs (AMD EPYC), summing to 27 s.", "r²SCAN single point with band energies, 2 runs (12 atoms, 84 k-points): 12 s (bands at 1 k-point) and 21 s (bands at 112 k-points) on 4 vCPUs (Intel Xeon).", "BoltzTraP2, band interpolation and Boltzmann transport (12 atoms, 5 bands, 499 irreducible k-points): 11 s on 4 vCPUs (AMD EPYC).", "Together these used 10 vCPU-minutes."]}}